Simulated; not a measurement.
{"formula": "TiO2", "space_group": "P4_2/mnm", "property": "a dopant's or impurity's charge states, levels and formation energy", "of": {"defect": "Y on Ti's site"}, "series": ["Guests on Ti's site in TiO2 (P4_2/mnm)", "Y on Ti's site in different crystals"], "results": {"r²SCAN": {"method": {"name": "r²SCAN supercell at one k-point, searched from several starting structures in PBEsol, corrected for its size, and set against HSE06's band edges, with the energies of the states that are stable or nearly so from a larger supercell of 192 atoms", "program": "VASP 6.6.1 for the supercells and the alignment of the band edges, and our DFT code for the host's permittivities, gap in HSE06 and competing phases, with our own scripts for the search, the relaxations and the size correction", "known_error": "As it's run here, 23 levels of single acceptors were 0.20 eV from measured ones on average, or 48% of their mean depth, and mostly too deep. It gave no value for 1 more, which may be the harder ones. The tests of the method as it's run here weren't blind: the calculation, and our rules for which values count, were refined after results on those cases had been seen, though nothing was fitted to them. With earlier builds and no larger supercell, a blind test missed our pass mark on 15 acceptors, whose depths were 0.20 eV from measured ones on average (75% of the mean depth), and mostly too large. Formation energies were checked only for 8 interstitial 3d metals in Si, and were 0.43 eV (16%) from measured ones on average, and mostly too low.", "formation_energies": "They are VASP's, all lowered by 0.01 eV, which is our DFT code's difference from it on single points at a charge of −1, each with its own elements. That is because VASP's PAW files here are lighter. At a charge of +1 the shifted energy still lies about 0.13 eV above our DFT code's."}, "values": {"host_band_gap_in_HSE06_eV": 3.38, "stable_charges": [1, -1], "transition_levels": [{"charges": "+1/-1", "above_valence_band_eV": 0.43, "below_conduction_band_eV": 2.95}], "formation_energy_with_fermi_level_at_valence_band_top_eV": {"+1": 2.37, "-1": 3.23}, "formation_energy_with_fermi_level_in_mid_gap_eV": 1.54, "growth_for_these_energies": {"favours_the_defect": "most", "chemical_potentials_from_elements_at_0_K_eV": {"Y": -8.54, "Ti": -7.76}, "in_equilibrium_with": ["O₂ gas at 1000 K and 1 bar", "solid Y₂Ti₄O₁₁ (structure by analogy)"]}, "further_charges_may_be_stable": true}, "bader_charges": {"method": "Bader's partition of r²SCAN's density in our DFT code, on VASP's structures and spins, in units of e. They are usually much smaller than formal charges.", "by_the_cell's_charge": {"+1": {"guest": 2.27, "atom_that_it_replaces": 2.38, "nearest_neighbours": [{"element": "O", "count": 6, "mean_charge": -1.11, "in_the_perfect_crystal": -1.19}]}, "−1": {"guest": 2.24, "atom_that_it_replaces": 2.38, "nearest_neighbours": [{"element": "O", "count": 6, "mean_charge": -1.21, "in_the_perfect_crystal": -1.19}]}}}, "second_code": {"method": "Our DFT code repeated the stable states in r²SCAN as single points on VASP's structures and spins, with its own PAW files and its own energies of the elements. It then searched each for a lower electronic state, with the spin free and the atoms held. The structures, the band edges, any change in a larger supercell and any hydrogen-like estimate are taken from the first calculation, so those aren't checked.", "levels_above_valence_band": {"(+1/−1)": {"VASP_eV": 0.43, "dft_eV": 0.49, "difference_as_percent_of_the_gap": 2.0}}, "formation_energy_from_the_elements_in_mid_gap": {"VASP_eV": 0.77, "dft_eV": 0.76, "difference_as_percent": -1.3}, "search_by_charge": {"+1": "It found no state more than 0.05 eV lower.", "−1": "It found no state more than 0.05 eV lower."}}}, "HSE06": {"method": {"name": "HSE06 supercell at one k-point, with the atoms relaxed from where r²SCAN left them after a search in PBEsol, and corrected for its size, with r²SCAN's changes of energy in a larger supercell of 192 atoms", "program": "Our DFT code, after the semilocal runs in VASP 6.6.1, with our own scripts for the search, the relaxations and the size correction", "known_error": "As it's run here, 22 levels of single acceptors were 0.12 eV from measured ones on average, or 29% of their mean depth. It gave no value for 2 more, which may be the harder ones. The tests of the method as it's run here weren't blind: the calculation, and our rules for which values count, were refined after results on those cases had been seen, though nothing was fitted to them."}, "values": {"host_band_gap_eV": 3.42, "stable_charges": [1, -1], "transition_levels": [{"charges": "+1/-1", "above_valence_band_eV": 0.65, "below_conduction_band_eV": 2.77}], "further_charges_may_be_stable": true}}, "DD-RSH-CAM": {"method": {"name": "DD-RSH-CAM supercell at one k-point, with the atoms relaxed from where r²SCAN left them after a search in PBEsol, and corrected for its size, with r²SCAN's changes of energy in a larger supercell of 192 atoms", "program": "Our DFT code, after the semilocal runs in VASP 6.6.1, with our own scripts for the search, the relaxations and the size correction", "known_error": "As it's run here, 20 levels of single acceptors were 0.53 eV from measured ones on average, or 122% of their mean depth, and mostly too deep. We count that as a miss. It gave no value for 4 more, which may be the harder ones. The tests of the method as it's run here weren't blind: the calculation, and our rules for which values count, were refined after results on those cases had been seen, though nothing was fitted to them."}, "values": {"host_band_gap_eV": 4.12, "stable_charges": [1, -1], "transition_levels": [{"charges": "+1/-1", "above_valence_band_eV": 0.93, "below_conduction_band_eV": 3.18}], "further_charges_may_be_stable": true}}}, "agreement": "The functionals r²SCAN, HSE06 and DD-RSH-CAM agree that this defect can turn positive (a donor level) or negative (an acceptor level), and that it is stable at a charge of +1 and −1. A level counts here however deep it is, and needn't dope the crystal. Further charges may be stable in each. The one level that can be compared is (+1/−1): r²SCAN, HSE06 and DD-RSH-CAM put it 13%, 19% and 23% of the way up their gaps, and differ by 10% of the gap. These results aren't independent: the hybrids start from r²SCAN's structures and spins, or from each other's, and try no other charge, and r²SCAN takes HSE06's band edges.", "formation_energy_from_the_elements_in_mid_gap": {"about": "The guest comes from its element at 0 K, and any atom that it replaces returns to its own, so no compound limits their chemical potentials. The Fermi level is in the middle of HSE06's gap, and each method has its own lowest charge there. The elements have r²SCAN's structures and magnetic orders in each method, but for weak moments and moves worth under 0.05 eV, and any change that r²SCAN found in a larger supercell is added in each. Unless it's noted otherwise, the r²SCAN and rev-vdW-DF2 values are VASP's, shifted by our DFT code's difference from it on single points in r²SCAN. The HSE06 value comes from the same code and supercells as its levels, with no dispersion forces. The rev-vdW-DF2 value comes from single points in VASP on r²SCAN's structures and spins, at each charge within 0.5 eV of the lowest in r²SCAN. HSE06's and rev-vdW-DF2's formation energies haven't been checked against measurements. HSE06's value rests on elemental Ti and Y, and a hybrid is poorly suited to a metal with partly filled d bands.", "r²SCAN": {"program": "VASP, shifted towards our DFT code", "charge": -1, "energy_eV": 0.76}, "HSE06": {"program": "our DFT code", "charge": -1, "energy_eV": 0.73, "by_charge_with_fermi_level_at_valence_band_top_eV": {"+1": 1.13, "−1": 2.44}}, "rev-vdW-DF2": {"program": "VASP, shifted towards our DFT code", "charge": -1, "energy_eV": 0.62}, "agreement": {"on_the_sign": "they agree", "spread_eV": 0.14, "spread_as_percent_of_the_mean_size": 20}}, "explaining_quantities": {"about": "These are for the first supercell, and the charges that came out stable, except those whose energy is only an estimate. Each functional relaxes from the last one's structure, and stops once it's predicted to gain under 8 meV more (16 in r²SCAN, after its first step), so distances may be a few hundredths of an Å off its own minimum, or still the last one's. One k-point can split bonds that should be equal, by as much as 6% for a soft centre in a narrow gap, and so a splitting of that size doesn't show a real distortion. A guest's move off its site may be false too. Orbitals are Kohn–Sham ones at the supercell's one k-point, which misses the band edges, and count from that functional's own valence-band top with no correction for the cell's charge, so they aren't transition levels. The nearest atoms needn't all be bonded.", "host_band_edges_on_r²SCAN's_structure_with_the_mean_potentials_aligned": {"r²SCAN": {"valence_band_top_eV": 0.0, "conduction_band_bottom_eV": 2.19}, "HSE06": {"valence_band_top_eV": -0.63, "conduction_band_bottom_eV": 2.75}}, "r²SCAN": {"moments_and_shares": "within VASP's atomic spheres", "nearest_atoms_of_the_replaced_atom_Å": {"O": [1.95, 1.95, 1.95, 1.95, 1.98, 1.98]}, "by_charge": {"+1": {"nearest_atoms_Å": {"O": [2.12, 2.17, 2.18, 2.27, 2.33, 2.37]}, "guest_off_its_site_Å": 0.51, "largest_move_of_a_host_atom_Å": 0.84, "the_cell's_moment_μB": 0, "highest_filled_orbital": {"eV": -0.2, "percent_on_the_guest": 0}, "lowest_empty_orbital": {"eV": 2.44, "percent_on_the_guest": 1}}, "-1": {"no_atom_moved_in_this_functional": true, "nearest_atoms_Å": {"O": [2.14, 2.15, 2.16, 2.16, 2.22, 2.22]}, "guest_off_its_site_Å": 0.15, "largest_move_of_a_host_atom_Å": 0.32, "the_cell's_moment_μB": 0, "highest_filled_orbital": {"eV": -0.17, "percent_on_the_guest": 0}, "lowest_empty_orbital": {"eV": 2.4, "percent_on_the_guest": 0}}}}, "HSE06": {"moments_and_shares": "Hirshfeld's and Voronoi's, in our DFT code", "nearest_atoms_of_the_replaced_atom_Å": {"O": [1.94, 1.94, 1.94, 1.94, 1.99, 1.99]}, "by_charge": {"+1": {"nearest_atoms_Å": {"O": [2.12, 2.16, 2.18, 2.26, 2.33, 2.34]}, "guest_off_its_site_Å": 0.46, "largest_move_of_a_host_atom_Å": 0.83, "the_cell's_moment_μB": 0, "highest_filled_orbital": {"eV": -0.23, "percent_on_the_guest": 0}, "lowest_empty_orbital": {"eV": 3.66, "percent_on_the_guest": 0}}, "-1": {"nearest_atoms_Å": {"O": [2.16, 2.16, 2.16, 2.17, 2.22, 2.22]}, "guest_off_its_site_Å": 0.12, "largest_move_of_a_host_atom_Å": 0.31, "the_cell's_moment_μB": 0, "highest_filled_orbital": {"eV": -0.19, "percent_on_the_guest": 0}, "lowest_empty_orbital": {"eV": 3.59, "percent_on_the_guest": 0}}}}, "DD-RSH-CAM": {"moments_and_shares": "Hirshfeld's and Voronoi's, in our DFT code", "nearest_atoms_of_the_replaced_atom_Å": {"O": [1.94, 1.94, 1.94, 1.94, 1.99, 1.99]}, "by_charge": {"+1": {"nearest_atoms_Å": {"O": [2.12, 2.15, 2.18, 2.25, 2.31, 2.37]}, "guest_off_its_site_Å": 0.37, "largest_move_of_a_host_atom_Å": 0.8, "the_cell's_moment_μB": 0, "highest_filled_orbital": {"eV": -0.22, "percent_on_the_guest": 0}, "lowest_empty_orbital": {"eV": 4.35, "percent_on_the_guest": 0}}, "-1": {"nearest_atoms_Å": {"O": [2.17, 2.17, 2.17, 2.17, 2.2, 2.2]}, "guest_off_its_site_Å": 0.08, "largest_move_of_a_host_atom_Å": 0.29, "the_cell's_moment_μB": 0, "highest_filled_orbital": {"eV": -0.2, "percent_on_the_guest": 0}, "lowest_empty_orbital": {"eV": 4.27, "percent_on_the_guest": 0}}}}}, "structure": {"host": {"relaxed_in": "r²SCAN", "relaxed_by": "our DFT code", "cell": {"a": 4.596, "c": 2.953}, "sites": [["Ti", "2a", 0, 0, 0], ["O", "4f", 0.3046, 0.3046, 0]], "starting_structure": "a measured one from the Crystallography Open Database"}, "defect_in_r²SCAN": {"supercell_vectors_Å": [[9.193, 0.0, -2.953], [0.0, 4.596, -8.859], [4.596, 9.193, 0.0]], "the_16_nearest_atoms_from_the_guest_by_charge_Å": {"+1": [["O", -0.64, 0.64, -1.92], ["O", 1.87, 1.09, -0.1], ["O", -1.18, -1.83, -0.11], ["O", 1.19, -1.22, 1.5], ["O", -0.54, 1.14, 1.95], ["O", 1.21, -1.24, -1.61], ["O", -2.68, 0.82, -0.12], ["O", -1.06, 2.68, -0.12], ["Ti", 0.35, -0.4, -3.06], ["Ti", 0.45, -0.41, 3.08], ["Ti", -2.04, 1.97, -1.7], ["Ti", -2.33, 1.93, 1.34], ["O", -1.08, -1.68, 2.81], ["O", 1.81, 1.01, 2.88], ["Ti", 2.68, 1.91, 1.4], ["Ti", -1.99, -2.71, 1.31]], "-1": [["O", 1.65, 1.37, 0.0], ["O", -1.42, -1.61, 0.0], ["O", -0.87, 0.86, 1.77], ["O", -0.87, 0.87, -1.77], ["O", 1.03, -1.05, -1.66], ["O", 1.03, -1.05, 1.66], ["Ti", 0.08, -0.12, -3.04], ["Ti", 0.13, -0.1, 3.04], ["O", -1.25, 3.0, 0.0], ["O", -3.02, 1.22, 0.0], ["Ti", -2.21, 2.2, 1.5], ["Ti", -2.25, 2.19, -1.5], ["O", 1.54, 1.28, -2.95], ["O", -1.32, -1.53, 2.95], ["O", 1.53, 1.29, 2.96], ["O", -1.3, -1.53, -2.96]]}}}, "notes": {"on all the methods": ["Charges from +1 to −1 were calculated, in a supercell of 78 atoms whose images lie 9.7 Å apart. There, at one mean-value k-point, away from Γ, VASP relaxed 48 defect structures with PBEsol, and then, with r²SCAN, the best at each charge that the defect held. A relaxation stops, often at its first step in the second functional, once it is predicted to gain under 4 meV more in the first or 8 meV in the second (16 after its first step), and that gain is counted. One that runs out of steps may have up to 50 meV left. The size correction (after Kumagai and Oba) uses a static permittivity of over 200. Of the structures in PBEsol, 16 began from random distortions, at charges of +1 and −1, and ten of these came to no usable end. Where PBEsol left other forms near the best there, the lowest few were relaxed in r²SCAN too. Next, one in PBEsol began from the best structure of a nearby charge. Last, at +1, 16 in PBEsol began with two of the host's O atoms joined. That stage, with its finds carried to nearby charges, lowered the first supercell's own state by 0.68 eV at +1.", "The search didn't go past a charge of +1, at which two O are bonded to each other. Such a state can often take a further hole, so a higher charge may be stable.", "This Y has no valence electron left to give once the defect's charge is −1, so at +1 the further holes are on the host's atoms.", "Only the nearest neighbours are listed, so longer bonds may be left out.", "Every value leaves out spin–orbit coupling, which in r²SCAN hardly changes the host's gap.", "The host was relaxed with its symmetry kept. On a coarser k-mesh that both codes took, VASP's gap with the supercell's PAW files differs from our DFT code's in HSE06 by −0.077 eV (−2.3%), and in DD-RSH-CAM by −0.083 eV (−2.1%). The conduction-band bottom is set by our DFT code's gap, so depths below it from VASP's cells would change by as much against VASP's own.", "DD-RSH-CAM's share of exact exchange comes from the electronic permittivity in r²SCAN, and wasn't made self-consistent. Fitted to the screening in the random-phase approximation on r²SCAN's bands, its inverse range is 1.44 Å⁻¹.", "The search can still miss a lower structure. In 91 settled defects of a random sample, twelve further random starting structures at each charge that they held lowered the least energy at some Fermi level by over 0.1 eV in 11, in r²SCAN's first supercell. The median of those falls was 0.4 eV (17% of the gap), and the largest 1.9 eV. Counting unstable charges too, 27 of 424 states fell by over 0.1 eV. This record's values include no such further random structures.", "To scale any error here, 0.1 eV is 3% of this crystal's gap in HSE06. The tests and other runs of ours that the methods' notes cite mostly used earlier builds of the programs."], "on r²SCAN": ["Aligned by the mean electrostatic potential, HSE06's valence-band top lies 0.63 eV below r²SCAN's, and its conduction-band bottom 0.56 eV above r²SCAN's, whose gap is 2.19 eV with the supercell's settings. Unless it is said below, a deep level stays put while those edges move, so its depth changes by that edge's shift.", "With r²SCAN, VASP also relaxed the states that are stable or nearly so in a larger supercell, of 192 atoms whose images lie 13.0 Å apart, and corrected them likewise. That changed their energies by −0.04 eV at +1 and +0.02 eV at −1. The results include those changes, while the structures are the first cell's. Any other charge takes the change of the nearest one that was repeated. Counting from the valence-band top, the first cell alone gave (+1/−1) at 0.40 eV.", "The level (+1/−1) takes more than one electron at once (negative U), and there the charge 0 lies 0.43 eV higher with its hole self-trapped (and its self-interaction taken out).", "At a charge of −1, it has 6 O at 2.14 to 2.22 Å, where Ti had 6 O at 1.95 to 1.98 Å. At a charge of +1, it has 6 O at 2.12 to 2.37 Å, where Ti had 6 O at 1.95 to 1.98 Å, and lies 0.5 Å off the site, and one O atom has moved 0.8 Å away from the defect's site, and two O have formed a bond of 1.48 Å.", "These further numbers aren't settled. The distortion that traps the hole costs 0.75 eV, so that its light would peak at 2.63 eV.", "With the Fermi level at the valence-band top, the formation energy is 3.23 eV at a charge of 0. By these runs that charge is never stable.", "O₂ is taken as no richer than at 1000 K and 1 bar, and all else is at 0 K. With the Fermi level less than 0.15 eV below the conduction-band bottom its energy is below zero, so it would form until it had pushed the Fermi level back.", "The level (+1/−1) lies inside r²SCAN's own valence band, and would leave the gap if it moved with that edge to HSE06's. Where Y has a partly filled d shell, its levels are less sure, since r²SCAN misplaces such a shell. In such a compound of Ti, HSE06's gap may be too wide as well as too narrow, and the levels' depths err with it. The edges' error also passes into the formation energies of charged states, and of those with a shallow or localised carrier.", "The chemical potentials rest on energies at 0 K in r²SCAN, by our DFT code, of the elements, the host and any competing phases, each relaxed within its symmetry and searched for lower magnetic states in small cells. Those phases were picked from lists of known and predicted crystals by earlier calculations and learned potentials' estimates, so one may have been missed. Unmeasured cells that seem to be only the host with a little of the guest weren't counted.", "The potentials depend on a compound of which our lists have no measured structure. If it isn't really so stable, the defect would usually cost less.", "Between the charges +1 and −1 this Y's Bader charge changes by only 0.03 e, so the carriers that make that difference probably lie mostly on the host's atoms."], "on HSE06": ["Our DFT code then relaxed the perfect cell and three of the defect's structures in HSE06, on the same lattice. The perfect cell's atoms moved by up to 0.01 Å, which gained 0.06 eV, and the defect's structures were given the same moves beforehand. The valence-band top and the gap of 3.42 eV are HSE06's by our DFT code for the crystal's own cell, whose atoms were relaxed likewise, but on a k-mesh and with its symmetry kept. That widened the gap by 0.04 eV.", "At each structure's end our DFT code searched for a lower electronic state, with the net spin free. The atoms were held in that search, so it can miss a state that is lower only once they have moved. For the states that count it found none more than 0.03 eV lower.", "With r²SCAN, VASP also relaxed the states that are stable or nearly so in a larger supercell, of 192 atoms whose images lie 13.0 Å apart, and corrected them likewise. That changed their energies by −0.04 eV at +1 and +0.02 eV at −1. HSE06 wasn't run in that cell, and its energies at those charges are given the same changes. Any other charge takes the change of the nearest one that was repeated.", "As the Fermi level rises through the gap, the defect's charge goes from +1 to −1. (+1/−1) lies 0.65 eV above the valence-band top and 2.77 eV below the conduction-band bottom. It takes more than one electron at once (negative U), and there the charge 0 lies 0.43 eV higher.", "Counting from the valence-band top, the study from r²SCAN's energies, in HSE06's gap of 3.38 eV on r²SCAN's structure, has (+1/−1) at 0.43 eV.", "At a charge of −1, it has 6 O at 2.16 to 2.22 Å, where Ti had 6 O at 1.94 to 1.99 Å. At a charge of +1, it has 6 O at 2.12 to 2.34 Å, where Ti had 6 O at 1.94 to 1.99 Å, and lies 0.5 Å off the site, and one O atom has moved 0.8 Å away from the defect's site, and two O have formed a bond of 1.44 Å.", "The defect's own relaxation in HSE06 gained 0.12 eV at +1, 0.12 eV at 0 and 0.03 eV at −1.", "The following capture's numbers are only for information, and aren't settled, since one of its two states isn't counted as stable. At a charge of 0 the defect can capture an electron from the conduction-band bottom, which frees 3.20 eV. The atoms then move, by 2.6 amu^½ Å in mass-weighted distance, and give 1.35 eV to phonons, so the emission peaks at 1.85 eV. Of that relaxation, 0.30 eV is the correction for the cell's size, mostly for the ions' polarisation beyond it. The motion and its forces are only those within the cell. By the forces that set off that motion, the phonons' mean energy is 58 meV, and so the Huang–Rhys factor is 23. That makes the band 0.66 eV wide at half its height in the cold, and 0.73 eV at 300 K. The two states' parabolas cross 0.63 eV up, which is the classical barrier to capture without light. Any error in HSE06's gap passes into these energies. This capture is at the level (0/−1), 0.22 eV above the valence-band top and 3.20 eV below the conduction-band bottom. That isn't among the levels above, since the state at a charge of 0 misses being stable by 0.43 eV where it comes nearest. In that state, with one unpaired electron and 77% of the atoms' spin on one O, it has 6 O at 2.13 to 2.30 Å, where Ti had 6 O at 1.94 to 1.99 Å.", "In such a compound of Ti, HSE06's gap may be too wide as well as too narrow, and the levels' depths err with it."], "on DD-RSH-CAM": ["Our DFT code then relaxed the perfect cell and three of the defect's structures in DD-RSH-CAM, on the same lattice. The perfect cell's atoms moved by up to 0.02 Å, which gained 0.12 eV, and the defect's structures were given the same moves beforehand. The valence-band top and the gap of 4.12 eV are DD-RSH-CAM's by our DFT code for the crystal's own cell, whose atoms were relaxed likewise, but on a k-mesh and with its symmetry kept. That widened the gap by 0.07 eV. DD-RSH-CAM's share of exact exchange falls from 100% at short range to 14% at long range, which is the inverse of the crystal's electronic permittivity, and is half way between at 0.3 Å. Where a band edge is made of d levels whose shell isn't full, DD-RSH-CAM's gap can be far too wide: by 1 to 3 eV in the monoxides from MnO to NiO (Liu et al., 2020, J. Phys.: Condens. Matter 32, 015502). In our tests it is 0.7 eV too wide in TiO₂, whose shell is empty, and in LiCoO₂, whose cobalt has no moment, it is 6.5 eV where HSE06 gives 4.2.", "At each structure's end our DFT code searched for a lower electronic state, with the net spin free. The atoms were held in that search, so it can miss a state that is lower only once they have moved. For the states that count it found none more than 0.03 eV lower.", "With r²SCAN, VASP also relaxed the states that are stable or nearly so in a larger supercell, of 192 atoms whose images lie 13.0 Å apart, and corrected them likewise. That changed their energies by −0.04 eV at +1 and +0.02 eV at −1. DD-RSH-CAM wasn't run in that cell, and its energies at those charges are given the same changes. Any other charge takes the change of the nearest one that was repeated.", "As the Fermi level rises through the gap, the defect's charge goes from +1 to −1. (+1/−1) lies 0.93 eV above the valence-band top and 3.18 eV below the conduction-band bottom. It takes more than one electron at once (negative U), and there the charge 0 lies 0.15 eV higher.", "Counting from the valence-band top, the study from r²SCAN's energies, in HSE06's gap of 3.4 eV, has (+1/−1) at 0.43 eV. That puts (+1/−1) 2.95 eV below HSE06's conduction-band bottom.", "At a charge of −1, it has 6 O at 2.17 to 2.20 Å, where Ti had 6 O at 1.94 to 2.00 Å. At a charge of +1, it has 6 O at 2.12 to 2.37 Å, where Ti had 6 O at 1.94 to 2.00 Å, and lies 0.4 Å off the site, and one O atom has moved 0.8 Å away from the defect's site, and two O have formed a bond of 1.43 Å.", "The defect's own relaxation in DD-RSH-CAM gained 0.20 eV at +1, 0.18 eV at 0 and 0.06 eV at −1.", "The following capture's numbers are only for information, and aren't settled, since one of its two states isn't counted as stable. At a charge of 0 the defect can capture an electron from the conduction-band bottom, which frees 3.33 eV. The atoms then move, by 2.8 amu^½ Å in mass-weighted distance, and give 1.46 eV to phonons, so the emission peaks at 1.87 eV. Of that relaxation, 0.31 eV is the correction for the cell's size, mostly for the ions' polarisation beyond it. The motion and its forces are only those within the cell. By the forces that set off that motion, the phonons' mean energy is 56 meV, and so the Huang–Rhys factor is 26. That makes the band 0.68 eV wide at half its height in the cold, and 0.76 eV at 300 K. The two states' parabolas cross 0.60 eV up, which is the classical barrier to capture without light. Any error in DD-RSH-CAM's gap passes into these energies. This capture is at the level (0/−1), 0.79 eV above the valence-band top and 3.33 eV below the conduction-band bottom. That isn't among the levels above, since the state at a charge of 0 misses being stable by 0.15 eV where it comes nearest. In that state, with one unpaired electron and 81% of the atoms' spin on one O, it has 6 O at 2.13 to 2.31 Å, where Ti had 6 O at 1.94 to 2.00 Å."]}, "run_times": ["HSE06 single point, with a search for lower states, in our DFT code, 2 runs (78 atoms): 9 to 19 s each on one H200.", "HSE06 relaxation, with a search for lower states, in our DFT code, 4 runs (78 atoms): 16 to 25 s each on one H200.", "HSE06 band edges of the host in our DFT code (6 atoms): 11 s on 16 vCPUs (AMD EPYC).", "HSE06 relaxation of the host's own cell in our DFT code (6 atoms): 34 s on 8 vCPUs (Intel Xeon).", "HSE06 band edges of the host in our DFT code (6 atoms): 11 s on 8 vCPUs (AMD EPYC).", "DD-RSH-CAM single point, with a search for lower states, in our DFT code, 2 runs (78 atoms): 12 to 27 s each on one H200.", "DD-RSH-CAM relaxation, with a search for lower states, in our DFT code, 4 runs (78 atoms): 14 to 52 s each on one H200.", "DD-RSH-CAM band edges of the host in our DFT code (6 atoms): 13 s on 16 vCPUs (AMD EPYC).", "DD-RSH-CAM relaxation of the host's own cell in our DFT code (6 atoms): 21 s on 8 vCPUs (AMD EPYC).", "DD-RSH-CAM band edges of the host in our DFT code (6 atoms): 43 s on 8 vCPUs (Intel Xeon).", "HSE06 single point of a reference in our DFT code, 2 runs (2 atoms): 32 to 37 s each on 8 vCPUs (AMD EPYC).", "r²SCAN single point, with a search for lower states, in our DFT code, 3 runs (78 atoms): 91 to 114 s each on 8 vCPUs (Intel Xeon).", "r²SCAN single point of a reference in our DFT code, 2 runs (2 atoms): 6 to 11 s each on 8 vCPUs (AMD EPYC, Intel Xeon)."]}